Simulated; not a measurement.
{"formula": "EuOCl", "space_group": "P4/nmm", "property": "magnetic ground state among collinear orders", "method": {"name": "r²SCAN", "program": "dft", "known_error": "On compounds whose moments are Eu's in our tests, it told rightly whether a magnet has a net moment or is an antiferromagnet in 40 of 65, gave a net moment to 25 of the 51 antiferromagnets, and gave moments to all 6 that have no magnetic order. Its competing phases and elements may have used one too. Put on one zero, their energies agreed within 0.13 meV per atom in nine of ten, but about one magnetic run in fifty ended in another state."}, "notes": ["The moments are spins alone, and a site's is that within a sphere whose radius is about 0.4 of its atom's shortest bond.", "The polarisation is averaged over about 0.1 eV.", "r²SCAN can make the volume of a compound of divalent Eu 5% too small. It also binds trivalent Eu too weakly, by about 0.6 eV for each Eu atom beyond its usual error, in our test against measurement.", "r²SCAN can choose the wrong magnetic order in a metal."], "caution": "Some of these results are doubtful; see the notes after them.", "values": {"magnetic_order": "ferromagnetic", "kind_of_order_is_decided_in_this_method": false, "net_moment_μB_per_formula_unit": 6.0, "magnetisation_T": 1.31, "site_moments_μB": {"Eu": 6.0, "O": -0.17}, "spin_polarisation_at_fermi_level_percent": 100, "whole_band_gap_of_the_insulating_spin_eV": 4.55, "list_of_orders": [{"order": "parallel spins", "energy_meV_per_magnetic_atom": 0}, {"order": "spins opposed in none of the Eu–Eu pairs at 3.67 Å, all at 5.31 Å and all at 6.92 Å", "energy_meV_per_magnetic_atom": 0.8}, {"order": "spins opposed in half of the Eu–Eu pairs at 3.67 Å, half at 5.31 Å and none at 6.92 Å", "energy_meV_per_magnetic_atom": 12.6}, {"order": "spins opposed in half of the Eu–Eu pairs at 3.67 Å, half at 5.31 Å and all at 6.92 Å", "energy_meV_per_magnetic_atom": 12.6}, {"order": "spins opposed in all of the Eu–Eu pairs at 3.67 Å, none at 5.31 Å and all at 6.92 Å", "energy_meV_per_magnetic_atom": 18.8}]}, "structure": {"origin_choice": 2, "cell": {"a": 3.929, "c": 6.919}, "sites": [["Eu", "2c", 0.25, 0.25, 0.1734], ["O", "2a", 0.75, 0.25, 0], ["Cl", "2c", 0.25, 0.25, 0.6329]], "relaxed_in": "r²SCAN", "starting_structure": "a measured one from the Crystallography Open Database"}, "ground_state": {"method": "r²SCAN", "program": "dft", "energy_above_hull_meV_per_atom": 0}, "notes_on_the_results": {"notes": ["By their coarse meshes of k-points, the list's energies can be several meV off.", "Its Eu has a moment of about 6 μB, which marks it as trivalent, or nearly so. The real trivalent ion has no moment in its ground state, since its orbital moment, which is left out here, cancels its spin. r²SCAN also puts its one empty majority-spin 4f level at or just above the Fermi level, which closes any real gap or makes it far too narrow.", "The magnetic order is undecided, since the lowest states are too close to rank with confidence. One of them has opposed spins and no net moment, and the values are for another.", "This is the lowest state found from eight collinear starts. The list's distances and energies, per Eu, are from rougher runs with fewer k-points, on the structure relaxed from parallel spins. With the full k-points, and relaxed only where that promised a gain, the best other state lies 0.8 meV per Eu higher. The list leaves out further states, from +19.1 up.", "It is a half-metal, with its gap in the minority spin. r²SCAN puts europium's filled 4f states too high, which often closes a gap, and then makes its magnetic order and spin polarisation unreliable. In that functional the crystal's electrons nearly fill whole bands, so the real one may well be a semiconductor."]}}